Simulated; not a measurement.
{"formula": "MnCr2Se3S", "space_group": "Cm", "property": "altermagnetism and spin splitting", "method": {"name": "r²SCAN", "program": "dft", "known_error": "Its classing of a given order agreed with a second analysis for all 137 antiferromagnets in our tests, so it is as sure as the calculated order and structure."}, "notes": ["These values belong to the calculated collinear order, which may well not be the real one, and another order would have others.", "The remaining notes are on the crystal's structure and ground state.", "r²SCAN can choose the wrong magnetic order, or give one to a crystal that really has none."], "caution": "The crystal's structure or ground state is in some doubt; see the notes after the results.", "structure": {"cell": {"a": 13.469, "b": 3.651, "c": 6.307, "beta": 116.4}, "sites": [["Mn", "2a", 0, 0, 0], ["Cr", "2a", 0.2494, 0, 0.2541], ["Cr", "2a", 0.735, 0, 0.7711], ["Se", "2a", 0.3581, 0, 0.7086], ["Se", "2a", 0.6286, 0, 0.3158], ["Se", "2a", 0.865, 0, 0.2079], ["S", "2a", 0.1357, 0, 0.8337]], "relaxed_in": "r²SCAN", "starting_structure": "a calculated one from the Materials Project"}, "values": {"is_altermagnet": false, "largest_spin_moment_within_a_sphere_μB": 4.2}, "ground_state": {"method": "r²SCAN", "program": "dft", "energy_above_hull_meV_per_atom": 30, "magnetic_order": "antiferromagnetic"}, "notes_on_the_results": {"notes": ["In the calculated order, spins are opposed in all of the Cr1–Mn pairs at 3.01 Å and in none of the Cr2–Mn pairs at 3.20 Å. An element's sites are numbered as they come in the structure. The real crystal's pattern can be another.", "It isn't an altermagnet, since a translation takes one spin's atoms to the other's, which makes the two spins' bands the same at every k-point. None of the orders that were searched is one.", "The remaining notes are on the crystal's structure and ground state.", "Without a U, the gap in r²SCAN of a compound with moments on an open d shell can be several times too narrow."]}}